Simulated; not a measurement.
{"formula": "BaMgSbF7", "space_group": "P2_1/c", "property": "orbital make-up of the electronic states", "method": {"name": "r²SCAN, with Löwdin's projections of the states", "program": "our DFT code", "known_error": "In our tests on 61 crystals, our DFT code and VASP agreed within 0.05 eV on a centre and 1 point on a share nine times in ten, but another choice of orbitals often changes a share by 10 to 60% of itself, and typically moves a centre by 0.1 eV, or by 0.3 for an early metal's d and 0.7 for a metal's p."}, "notes": ["Our DFT code projects the states on free atoms' orbitals, made orthogonal by Löwdin's method, and our own script averages over energy, so counts and shares are approximate.", "A shell's centre is the mean energy of the middle 80% of its filled states, over all its element's atoms, and its marks are the means around their 10% and 90% points. Its count includes its share of the bonds, so a formally empty shell has one too.", "What a shell has below the lowest energy that is counted, as in the 2s bands of N, O and F, is left out, so its count can be short.", "Energies are from the valence-band top, and states are counted down to −12 eV, or −17 for Ba 5p and Sb 5s. A shell may have gaps between its marks, so its centre is a mean and needn't be a level. Weight in a distant band can pull a mark far out, and the centre too.", "The shares of the highest filled and the lowest empty state are means over any states that are degenerate with them. Those within 0.3 eV can differ, since a flatter band nearby can outweigh that state.", "The rest of the states lies in shells that aren't named, such as most elements' outer s, or in no orbital, as between the atoms. Most metals' empty p shells aren't projected on, so their neighbours' counts and shares take in part of that weight.", "The empty d shell of Ba is projected on for the shares, and not for the counts.", "The d shell of Ba is wide enough to take in part of the neighbours' states, so its weight in the filled states can be too high.", "These states are calculated without spin–orbit coupling, which would split Ba 5p and Sb 5p.", "The remaining notes are on the crystal's structure and ground state.", "The gap of a halide in r²SCAN is typically 25 to 35% too narrow, by our tests."], "structure": {"cell": {"a": 5.91, "b": 10.563, "c": 9.775, "beta": 95.37}, "sites": [["Ba", "4e", 0.2355, 0.15, 0.0456], ["Mg", "4e", 0.2103, 0.6465, 0.7977], ["Sb", "4e", 0.3075, 0.5784, 0.1475], ["F", "4e", 0.0544, 0.6883, 0.2364], ["F", "4e", 0.0441, 0.1329, 0.594], ["F", "4e", 0.106, 0.5768, 0.621], ["F", "4e", 0.3464, 0.0257, 0.3396], ["F", "4e", 0.3983, 0.6964, 0.97], ["F", "4e", 0.3731, 0.522, 0.3505], ["F", "4e", 0.4651, 0.7404, 0.2243]], "relaxed_in": "r²SCAN", "starting_structure": "a calculated one from the Alexandria database"}, "values": {"filled_shells": {"Ba 5p": {"electrons_per_atom": 6.0, "centre_eV": -10.07, "lower_mark_eV": -10.2, "upper_mark_eV": -9.0}, "Sb 5s": {"electrons_per_atom": 1.7, "centre_eV": -5.09, "lower_mark_eV": -8.3, "upper_mark_eV": -0.1}, "Sb 5p": {"electrons_per_atom": 1.1, "centre_eV": -4.27, "lower_mark_eV": -5.3, "upper_mark_eV": -0.7}, "F 2p": {"electrons_per_atom": 5.7, "centre_eV": -3.16, "lower_mark_eV": -5.1, "upper_mark_eV": -2.0}}, "shares_within_0.3_eV_of_the_valence_band_top_percent": {"F 2p": 57, "Sb 5s": 31, "Sb 5p": 8, "Ba 5d": 1, "the rest": 3}, "shares_within_0.3_eV_of_the_conduction_band_bottom_percent": {"Sb 5p": 63, "F 2p": 13, "Ba 5d": 4, "the rest": 19}, "shares_of_the_highest_filled_state_percent": {"F 2p": 58, "Sb 5s": 31, "Sb 5p": 8, "Ba 5d": 1, "the rest": 2}, "shares_of_the_lowest_empty_state_percent": {"Sb 5p": 63, "F 2p": 13, "Ba 5d": 2, "the rest": 21}}, "ground_state": {"method": "r²SCAN", "program": "our DFT code", "energy_above_hull_meV_per_atom": 70, "magnetic_order": "none"}, "notes_on_the_results": {"notes": ["The highest energy at which Ba 5p holds most of the states is −9.95 eV, and the next band begins 1.55 eV above that."]}, "run_times": {"this_property": ["Our DFT code, r²SCAN single point with density of states, 2 runs (40 atoms, 45 k-points, 360-point k-mesh for the density of states): 1.8 to 2.2 min each on 16 vCPUs (AMD EPYC).", "Of these, the runs added for the analysis of the shells (methods run: r²SCAN) used 35 vCPU-minutes.", "Of these, the runs added for the analysis of the band edges (methods run: r²SCAN) used 29 vCPU-minutes.", "A calculation may also rest on runs that weren't added for it."]}}